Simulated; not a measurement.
{"formula": "Sr2P2Se6", "space_group": "R-3", "property": "band gap", "method": {"name": "HSE06, without phonons or spin–orbit coupling, but for the values that name the coupling", "program": "dft", "known_error": "In our tests on 150 semiconductors to which it gave 1 to 4 eV, HSE06 missed the measured gap by 0.3 eV on average, and was up to about 1 eV too narrow in ionic ones."}, "notes": ["HSE06's band edges were sought on its k-mesh, at points where the ground state's bands lie at or near their edges, and where its own levels pointed to a narrower gap. So a place that symmetry doesn't fix is usually taken from those bands, and is only rough.", "Coordinates of k are in the reciprocal axes of the conventional cell."], "values": {"band_gap_eV": 3.02, "gap_type": "indirect", "valence_top_at": "zone-boundary point k = (0, 0.5, 1)", "conduction_bottom_at": "zone-boundary point k = (0, 0, 1.5)", "least_direct_gap_eV": 3.35, "least_direct_gap_at": "near k = (0.07, 0.02, 1.5)", "band_gap_with_spin_orbit_eV": 3.02}, "structure": {"cell": {"a": 6.963, "c": 20.045}, "sites": [["Sr", "6c", 0, 0, 0.2091], ["P", "6c", 0, 0, 0.4446], ["Se", "18f", 0.0063, 0.4334, 0.7478]], "relaxed_in": "r²SCAN+rVV10", "starting_structure": "a guess, made by putting other elements into another crystal's structure, and relaxing or resizing it with learned potentials"}, "ground_state": {"method": "r²SCAN+rVV10", "program": "dft", "energy_above_hull_meV_per_atom": 88, "band_gap_eV": 2.46, "magnetic_order": "none"}, "notes_on_the_results": {"notes": ["Spin–orbit coupling doesn't change the gap in r²SCAN on this structure, and so is taken not to change HSE06's.", "The remaining notes are on the crystal's structure and ground state.", "The crystal lies 88 meV per atom above another structure of this formula, a measured one (COD 1536185) in space group P2_1/c."]}, "run_times": {"this_property": ["HSE06 single point with band energies (10 atoms, 50 k-points, bands at 3 k-points): 23 s on 16 vCPUs (AMD EPYC).", "r²SCAN single point, 2 runs (10 atoms): 8 s (50 k-points) and 13 s (162 k-points) on 4 vCPUs (AMD EPYC).", "r²SCAN single point with band energies, 3 runs (10 atoms, 50 k-points): from 9 s (bands at 12 k-points) to 13 s (bands at 37 k-points) on 4 vCPUs (AMD EPYC), summing to 32 s.", "r²SCAN+SOC single point with band energies (10 atoms, 50 k-points, with a search for the band edges over many further k-points): 12 s on 16 vCPUs (AMD EPYC).", "Together these used 13 vCPU-minutes.", "Of these, the runs added for a study of the band edges with spin–orbit coupling (methods run: r²SCAN, r²SCAN+SOC) used 6.7 vCPU-minutes.", "A calculation may also rest on runs that weren't added for it."]}}